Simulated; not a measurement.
{"formula": "Ta12WO33", "space_group": "C2", "property": "refractive index and optical absorption", "method": {"name": "r²SCAN by independent particles, moved to HSE06's gap, without excitons, local fields, phonons or spin–orbit coupling", "program": "dft", "known_error": "In our tests on 54 crystals with direct gaps over 1.2 eV, it missed the refractive index measured below the gap by 3% on average, while Abbe numbers were about a quarter too high, and absorption near the edge was often only half the measured."}, "notes": ["If p, d or f levels of W form a band edge, spin–orbit coupling mixes them, which can brighten a weak or forbidden transition, though not one that parity forbids, and can shrink the spread between polarisations.", "The onsets share the error of HSE06's gap. In our tests on 25 oxides of early transition metals to which it gave 2 to 4 eV, HSE06 missed the measured gap, mostly an edge of absorption, by 0.4 eV on average, and was usually too wide.", "The remaining notes are on the crystal's structure and ground state.", "The gap in r²SCAN is typically 20 to 30% too narrow, by our tests."], "values": {"refractive_index_at_long_wavelengths": 2.06, "electronic_permittivity": 4.25, "refractive_index_at_589_nm": 2.12, "refractive_index_at_589_nm_by_polarisation": {"along b": 2.08, "at 21° from a": 2.11, "at 55° from c": 2.15}, "birefringence_at_long_wavelengths": 0.059, "birefringence_at_589_nm": 0.065, "abbe_number": 28, "onset_of_direct_absorption_at_1_per_μm_eV": 4.82, "onset_above_band_gap_eV": 1.07, "onset_of_direct_absorption_at_10_per_μm_eV": 5.28, "direct_absorption_at_589_nm_per_μm": 0, "efficiency_of_an_ideal_solar_cell_0.5_μm_thick_by_direct_absorption_percent": 0.0}, "structure": {"cell": {"a": 22.39, "b": 3.821, "c": 17.808, "beta": 123.43}, "sites": [["Ta", "4c", 0.0348, -0.001, 0.2861], ["Ta", "4c", 0.0831, 0.0014, 0.6192], ["Ta", "4c", 0.1306, 0.4962, 0.2325], ["Ta", "4c", 0.1339, 0.0076, 0.9549], ["Ta", "4c", 0.2015, 1, 0.5261], ["Ta", "4c", 0.2473, 0.5043, 0.1374], ["W", "2a", 0, 0.7537, 0], ["O", "2b", 0, 0.0017, 0.5], ["O", "4c", 0.0242, 1, 0.6737], ["O", "4c", 0.0341, 0.4984, 0.0986], ["O", "4c", 0.0492, 0.0017, 0.8442], ["O", "4c", 0.0504, 0.4991, 0.2696], ["O", "4c", 0.0721, 0.0049, 0.0132], ["O", "4c", 0.0899, 0.5013, 0.631], ["O", "4c", 0.1058, 0.9982, 0.2309], ["O", "4c", 0.1224, -0.0005, 0.4029], ["O", "4c", 0.1473, 1.0006, 0.5739], ["O", "4c", 0.1493, 0.5053, 0.9905], ["O", "4c", 0.1751, 0.0027, 0.7498], ["O", "4c", 0.1788, 0.5026, 0.1752], ["O", "4c", 0.197, 0.0043, 0.9183], ["O", "4c", 0.2075, 0.4991, 0.3493], ["O", "4c", 0.2218, 0.4998, 0.5188], ["O", "4c", 0.2233, 0.0045, 0.1014]], "relaxed_in": "r²SCAN", "starting_structure": "a guess, made by putting other elements into another crystal's structure, and relaxing or resizing it with learned potentials"}, "ground_state": {"method": "r²SCAN", "program": "dft", "energy_above_hull_meV_per_atom": 0, "magnetic_order": "none"}, "notes_on_the_results": {"notes": ["Every transition is moved up by 0.97 eV, which makes the least direct gap 4.14 eV, as in HSE06. The band gap in HSE06 is 3.75 eV, and without phonons nothing is absorbed between the two.", "The transition across r²SCAN's least direct gap, at Γ, is forbidden or nearly so: its Kane energy 2|p|²/m is under 0.01 eV. The first transition at that point whose mean Kane energy is 1 eV or more lies 0.94 eV higher.", "Direct absorption that is under 1 per μm, but can still matter in a thick piece, begins at the least direct gap of 4.14 eV.", "Some polarisation reaches 1 per μm at 4.78 eV, and at 4.89 eV all of them do, a spread of 0.11 eV. The first polarisation lies at 47° from a and the last along b, 90° apart. In between, the strongest absorption falls back to 1.6 per μm, at 4.88 eV.", "Up to 11 eV, the mean ε₂, smoothed, has peaks of 6.0 at 5.8 eV and 6.8 at 7.0 eV."]}, "run_times": {"this_property": ["HSE06 single point with band energies (46 atoms, 24 k-points, bands at 4 k-points): 2.0 min on 32 vCPUs (AMD EPYC).", "r²SCAN single point with independent-particle optics, 2 runs (46 atoms, 40 k-points): 63 s (1 k-point for the optics, 137 empty bands) and 48 min (201 empty bands) on 16 vCPUs (AMD EPYC).", "Together these used 14 vCPU-hours."]}}